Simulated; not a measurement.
{"formula": "Cd2RhNpO8", "space_group": "Cmmm", "property": "relaxed structure and formation energy", "method": {"name": "r²SCAN", "program": "dft", "known_error": "On compounds of Pa to Cm in our tests, with or without rVV10, it missed over 50 measured formation enthalpies by 0.07 to 0.08 eV per atom and 147 volumes by 2.2% on average."}, "notes": ["A learned potential took the relaxation's first steps, and DFT finished it. No distortion of lower symmetry was looked for, except any that an order of spins or orbitals brings, so the crystal may be unstable against one.", "The values with spin–orbit coupling rest on a further run, with no atom moved and the spins started along c. All the others leave it out. With Pa to Cm we haven't tested the coupling's effect on the formation energy against measurement, and it can differ much between functionals and between programs.", "The hull is built from a list of measured and predicted phases of these elements, in the same method. Most of those were relaxed by a learned potential and then loosely by DFT, which in a few left the potential's cell as it was.", "In our tests the cohesive energies of 22 transition metals missed by 0.4 eV per atom on average, and a compound carries its elements' errors in proportion.", "In our tests the cohesive energies of Th to Cm missed by up to 1 eV per atom.", "A label such as O1 counts that element's sites, in the structure's order.", "The formation energy is relative to hcp Cd, fcc Rh, α-Np and O₂ molecules.", "Our list of phases has no other structure of this formula, so none was compared.", "Neptunium has no stable isotope, so this crystal is radioactive.", "Its gap is called direct or indirect in the zone of the magnetic cell, which is twice as large as the crystal's primitive cell and folds its bands.", "The magnetic orders were compared without spin–orbit coupling, which is strong on Rh, and can change which is lowest.", "r²SCAN can choose the wrong magnetic order, or give one to a crystal that really has none."], "caution": "Some of these results are doubtful; see the notes after them.", "values": {"formation_energy_eV_per_atom": -1.57, "energy_above_hull_meV_per_atom": 121, "cohesive_energy_eV_per_atom": 4.46, "band_gap_eV": 0.33, "gap_is_direct": false, "least_direct_gap_eV": 0.37, "density_g_per_cm3": 7.25, "volume_Å3_per_atom": 13.21, "magnetic_order": "antiferromagnetic", "kind_of_order_is_decided_in_this_method": true, "net_moment_μB_per_formula_unit": 0.0, "formation_energy_with_spin_orbit_eV_per_atom": -1.604, "band_gap_with_spin_orbit_eV": 0.29, "dimensions_of_bonding": 3, "is_polar": false, "nearest_neighbours_Å": {"Rh–O": 1.85, "Np–O": 1.93, "Cd–O": 2.22}, "neighbours": {"Cd": "6 O (2 at 2.22, 2 at 2.26 and 2 at 2.30 Å) [CdO₆ octahedron, angles 85 to 92°]", "Rh": "6 O (2 at 1.85 and 4 at 2.04 Å) [RhO₆ octahedron, uneven bonds, angles 78 to 102°]", "Np": "6 O (2 at 1.93 and 4 at 2.07 Å) [NpO₆ octahedron, angles 77 to 103°]", "O1": "1 Rh at 1.85 Å and 2 Cd at 2.22 Å", "O2": "1 Np at 1.93 Å and 2 Cd at 2.26 Å", "O3": "1 Rh at 2.04 Å, 1 Np at 2.07 Å and 1 Cd at 2.30 Å"}, "shortest_distances_of_other_pairs_Å": {"Cd–Cd": 3.07, "Rh–Np": 3.21, "Cd–Rh": 3.78, "Cd–Np": 3.83}, "lowest_mixture_of_other_formulas": [{"formula": "Cd3NpO6", "space_group": "P2_1/c", "share_of_atoms": 0.417, "formation_energy_eV_per_atom": -1.993, "structure_is_by_analogy": true}, {"formula": "RhO2", "space_group": "P4_2/mnm", "share_of_atoms": 0.25, "formation_energy_eV_per_atom": -0.956, "structure_is_from": "the Materials Project"}, {"formula": "CdNpO4", "space_group": "Cmmm", "share_of_atoms": 0.25, "formation_energy_eV_per_atom": -2.478, "structure_is_by_analogy": true}, {"formula": "O2", "space_group": "C2/m", "share_of_atoms": 0.083, "formation_energy_eV_per_atom": -0.028, "structure_is_from": "the Materials Project"}], "energy_above_that_mixture_meV_per_atom": 121}, "structure": {"cell": {"a": 6.902, "b": 7.165, "c": 6.413}, "sites": [["Cd", "4k", 0, 0, 0.2394], ["Rh", "2b", 0.5, 0, 0], ["Np", "2c", 0.5, 0, 0.5], ["O", "4g", 0.2315, 0, 0], ["O", "4h", 0.2203, 0, 0.5], ["O", "8n", 0, 0.3203, 0.2468]], "relaxed_in": "r²SCAN", "before_relaxation": {"source": "a calculated one from the Alexandria database", "space_group": "Cmmm", "cell": {"a": 7.012, "b": 7.336, "c": 6.455}, "sites": [["Cd", "4k", 0, 0, 0.241], ["Rh", "2b", 0.5, 0, 0], ["Np", "2c", 0.5, 0, 0.5], ["O", "4g", 0.2298, 0, 0], ["O", "4h", 0.2203, 0, 0.5], ["O", "8n", 0, 0.3223, 0.2491]]}}, "notes_on_the_results": {"notes": ["Through its 6 O, Cd shares edges with 2 Cd, and corners with 4 Rh and 4 Np. Through its 6 O, Rh shares edges with 2 Np, and corners with 8 Cd. Through its 6 O, Np shares edges with 2 Rh, and corners with 8 Cd.", "Spin–orbit coupling changes the gap by at most a third, and on average narrows the direct gaps by under a third of the least one, so the bands are taken not to be inverted by it.", "Without a U, the gap in r²SCAN of a compound with moments on an open d shell can be several times too narrow."]}, "run_times": {"relaxation_and_ground_state": ["The learned potential PET-OMat, first guess at the structure, which DFT may not use (12 atoms): 8 s on 4 vCPUs (AMD EPYC).", "r²SCAN single point, 7 runs: from 8 s (12 atoms, 108 k-points, light settings) to 33 s (12 atoms, 256 k-points, spin-polarised) on 4 vCPUs (AMD EPYC), summing to 2.2 min.", "r²SCAN single point, 6 runs (spin-polarised): from 7 s (24 atoms, 72 k-points, light settings) to 27 s (24 atoms, 128 k-points) on 16 vCPUs (AMD EPYC), summing to 84 s.", "r²SCAN relaxation (12 atoms, 108 k-points, spin-polarised, 9 steps): 35 s on 16 vCPUs (AMD EPYC).", "r²SCAN single point with band energies, 3 runs (24 atoms, spin-polarised): from 15 s (45 k-points, bands at 13 k-points) to 39 s (128 k-points, bands at 132 k-points) on 16 vCPUs (AMD EPYC), summing to 73 s.", "r²SCAN+SOC single point with band energies, 2 runs (24 atoms, 45 k-points): 1.9 min (bands at 13 k-points) and 9.8 min (with a search for the band edges over many further k-points) on 16 vCPUs (AMD EPYC).", "Together these used 4.1 vCPU-hours."]}}